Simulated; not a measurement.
{"formula": "OsBrCl4", "space_group": "P-1", "property": "electric field gradients and quadrupole couplings", "method": {"name": "r²SCAN+rVV10", "program": "dft", "known_error": "These runs use the DFT code's usual PAW data, as the ground state did."}, "notes": ["The gradients are for atoms at rest. Vzz is the tensor's principal value of largest size. A coupling is the size of eQVzz/h, for the isotope's tabulated quadrupole moment Q (Stone, IAEA, INDC(NDS)-0833, 2021). A site's number counts its element's sites in the structure's order.", "Spin–orbit coupling is left out, which can move the gradients at and beside Os. In our tests it moved some heavy elements' by next to nothing, and Bi's in Bi₂Se₃ by over half.", "We haven't compared a gradient at Os with measurement, so the known error doesn't cover it.", "The gradients are those of the magnetic state, whose order, uneven filling of the orbitals or slight distortion can give a site a gradient or an asymmetry that the structure's symmetry forbids. Where it makes a site's atoms differ, the largest is given. An NQR line leaves out the hyperfine field of that order, which would split it.", "The gradient at Os depends on how its open d shell is filled, which spin–orbit coupling, left out here, can change. In our tests on four salts of Fe with nearly degenerate d orbitals, the splittings were mostly 1.6 to 3 times too large.", "The remaining notes are on the crystal's structure and ground state.", "Without a U, the gap in r²SCAN+rVV10 of a compound with moments on an open d shell can be several times too narrow.", "With spin–orbit coupling a gap in r²SCAN+rVV10 is usually too narrow, so it needn't be nearer the real one than the gap without.", "The magnetic orders were compared without spin–orbit coupling, which is strong on Os, and can change which is lowest.", "r²SCAN+rVV10 can choose the wrong magnetic order, or give one to a crystal that really has none."], "structure": {"cell": {"a": 6.03, "b": 6.684, "c": 8.996, "alpha": 108.97, "beta": 90.04, "gamma": 116.85}, "sites": [["Os", "2i", 0.0987, 0.2068, 0.2103], ["Br", "2i", 0.0858, 0.8108, 0.5588], ["Cl", "2i", 0.1169, 0.6185, 0.852], ["Cl", "2i", 0.2493, 0.1824, 0.9542], ["Cl", "2i", 0.3051, 0.0091, 0.2482], ["Cl", "2i", 0.4415, 0.5659, 0.3294]], "relaxed_in": "r²SCAN+rVV10", "starting_structure": "a calculated one from the Open Quantum Materials Database"}, "values": {"sites": {"Os": {"Vzz_1e21_V_per_m2": -22.1, "asymmetry": 0.19, "Vzz_axis": "towards a neighbouring Cl", "isotope": "189Os", "quadrupole_coupling_size_MHz": 459, "highest_NQR_line_MHz": 231}, "Br": {"Vzz_1e21_V_per_m2": 40.6, "asymmetry": 0.34, "isotope": "79Br", "quadrupole_coupling_size_MHz": 303, "highest_NQR_line_MHz": 154}, "Cl1": {"Vzz_1e21_V_per_m2": 16.9, "asymmetry": 0.05, "isotope": "35Cl", "quadrupole_coupling_size_MHz": 33.4, "highest_NQR_line_MHz": 16.7}, "Cl2": {"Vzz_1e21_V_per_m2": -19.4, "asymmetry": 0.38, "isotope": "35Cl", "quadrupole_coupling_size_MHz": 38.4, "highest_NQR_line_MHz": 19.7}, "Cl3": {"Vzz_1e21_V_per_m2": 16.7, "asymmetry": 0.03, "isotope": "35Cl", "quadrupole_coupling_size_MHz": 33.1, "highest_NQR_line_MHz": 16.5}, "Cl4": {"Vzz_1e21_V_per_m2": 20.3, "asymmetry": 0.32, "isotope": "35Cl", "quadrupole_coupling_size_MHz": 40.0, "highest_NQR_line_MHz": 20.4}}}, "ground_state": {"method": "r²SCAN+rVV10", "program": "dft", "energy_above_hull_meV_per_atom": 0, "magnetic_order": "antiferromagnetic"}, "notes_on_the_results": {"notes": ["By Löwdin's projections in the DFT code, Os's d orbitals hold 6.27 electrons, and dxy + dx²−y² − (dxz + dyz)/2 − dz² is −0.01, with z along the axis of Vzz. These counts move charge from anions to cations, so they compare only between sites with like neighbours, and to about 0.03 electron. A positive imbalance makes Vzz more positive, but uneven p orbitals, which aren't counted, often outweigh it."]}, "run_times": {"this_property": ["r²SCAN+rVV10 single point with electric field gradients (24 atoms, 72 k-points, spin-polarised): 38 s on 16 vCPUs (Intel Xeon).", "r²SCAN+rVV10 single point (24 atoms, 72 k-points, spin-polarised): 86 s on 16 vCPUs (Intel Xeon).", "Together these used 33 vCPU-minutes."]}}